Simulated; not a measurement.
{"formula": "Co3Al3Si4", "space_group": "Im-3m", "property": "plasma frequency and Fermi velocity", "method": {"name": "r²SCAN", "program": "The DFT code and BoltzTraP2 26.3.1", "known_error": "In our tests on 28 metals, its plasma frequencies missed the measured ones by 13% in the median and were mostly too high, most of all in the magnets Fe and FeSn, at 1.7 and 2.6 times the measured."}, "notes": ["BoltzTraP2 interpolated the bands from 84 irreducible k-points. The sums over the Fermi surface are at 300 K, without spin–orbit coupling. The plasma frequency is Drude's, unscreened. All electrons are taken to have one mean free path λ, which isn't calculated. Correlations that make electrons heavier are left out.", "The remaining notes are on the crystal's structure and ground state.", "r²SCAN puts the magnetic metals Cr, Fe and Co too low in energy beside many of their compounds, so one that has been made can seem unstable, most of all where that element is among its competing phases."], "structure": {"cell": {"a": 8.037}, "sites": [["Co", "12e", 0.3349, 0, 0], ["Al", "12d", 0.25, 0, 0.5], ["Si", "16f", 0.1608, 0.1608, 0.1608]], "relaxed_in": "r²SCAN", "starting_structure": "a calculated one from the Materials Project"}, "values": {"plasma_frequency_eV": 3.44, "rms_fermi_velocity_1e5_m_per_s": 4.84, "resistivity_times_mean_free_path_1e-16_ohm_m2": 20.9}, "ground_state": {"method": "r²SCAN", "program": "dft", "energy_above_hull_meV_per_atom": 41, "magnetic_order": "none"}, "notes_on_the_results": {"notes": ["On their own k-mesh, these sums have 0.25 states per eV and atom at the Fermi level."]}, "run_times": {"this_property": ["r²SCAN single point with band energies (20 atoms, 6×6×6 k-mesh, bands at 20 k-points): 14 s on 4 vCPUs (AMD EPYC).", "r²SCAN single point with band energies, 4 runs (20 atoms, 6×6×6 k-mesh): from 8 s (bands at 47 k-points) to 24 s (bands at 320 k-points) on 16 vCPUs (AMD EPYC), summing to 64 s.", "BoltzTraP2, band interpolation and Boltzmann transport, 3 runs (20 atoms): from 4 s (6 bands, 20 irreducible k-points) to 5 s (7 bands, 84 irreducible k-points) on 4 vCPUs (AMD EPYC), summing to 13 s.", "Together these used 19 vCPU-minutes."]}}